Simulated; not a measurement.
{"material": "Pd(001) on CdF₂(110) (fluorite structure)", "family": "metal films on oxides and halides", "design": {"metal": "Pd(001)", "substrate": "CdF2(110)"}, "interface": "Pd(001) on CdF₂(110) (fluorite structure)", "metal_structure": "fcc", "model": "A clean film on a clean face, at 0 K. It is strained to a common cell with at least six of its atoms to a layer, and never to a smaller one or a multiple of that, even where the two lattices match, so it usually meets the face at many different sites. The work of adhesion is the work to part them, or twice the metal's surface energy if that is less. The contact angle follows from it by the Young–Dupré equation.", "method": "r²SCAN+rVV10 with PAW at 450 eV, in the DFT code. The learned potential PET-MAD searched for the face's reconstruction and the film's placing, and DFT relaxed the lowest that it found, with the ceramic's lower half held and the film's outer layers rigid. There is no dipole correction. Each material's crystal and surface energy, and an insulator's band edges, were calculated once beforehand, and aren't among this design's timed runs.", "check_against_measurements": {"summary": "The work of adhesion was compared with published wetting, mostly read at second hand (Harding 1970, Ogino 1973, Li 1992, Gladkikh 2015, and others). Nearly all is of liquid drops, whose works were divided by 0.78, the median ratio of the liquids' measured tensions to the calculated surface energies. On 46 pairs, changes were 0.73 J/m² off, against 0.84 for predicting none, but changes of substrate alone were no better than predicting none, and Fe, Co and Ni on silica came out about 1 J/m² too low. So the least change is supported only for a change of metal. A single contact angle, fitted to all pairs, does better, at 0.60. Pairs that reacted in the laboratory were left out, though some are allowed here, such as Ti on MgO. The angle was not scored, and the height and the barrier are unchecked. Three pairs that were found later, on Y₂O₃ and BaTiO₃, were missed by 0.4 to 0.6 J/m², and leave those figures nearly as they are. Only 16 of the listed crystals were compared, so the rest are unchecked, as are films of Sb, Bi and compounds.", "properties": {"work of adhesion": {"bar": "missed, with an error in a change of 0.73 J/m² where at most 0.45 was allowed, and 73% of signs right where 80% were needed", "least_change_taken_as_resolved": "0.8 J/m²"}}, "failed": {"a work of adhesion's change between two substrates": "an error in a change of 0.68 J/m², against a bar of 0.45 and 0.60 for predicting no change"}}, "work_of_adhesion_J_per_m2": 1.16, "work_to_part_J_per_m2": 1.16, "work_to_part_before_sides_relax_J_per_m2": 1.24, "work_to_part_by_PET_MAD_J_per_m2": 0.9, "given_back_as_sides_relax_J_per_m2": {"film": 0.01, "ceramic": 0.07}, "contact_angle_degrees": 116, "metal_surface_energy_J_per_m2": 2.1, "ceramic_surface_energy_mean_of_both_faces_J_per_m2": 0.84, "first_layer_above_highest_ceramic_atom_angstrom": 2.27, "first_layer_to_nearest_ceramic_atom": {"Pd–F": {"least_angstrom": 2.31, "mean_angstrom": 2.56, "film_atoms": 8, "film_atoms_near_the_least": 6, "near_means_within_angstrom": 0.35}, "Pd–Cd": {"least_angstrom": 2.79, "mean_angstrom": 2.94, "film_atoms": 8, "film_atoms_near_the_least": 6, "near_means_within_angstrom": 0.35}}, "in_the_top_angstrom_of_a_cell_of_the_bare_face": "2 F and 1 Cd", "area_angstrom2": 61.0, "film_principal_strains": [0.0338, -0.0253], "angle_as_laid_between_film_shortest_in_plane_bond_and_face_shortest_repeat_degrees": 0.0, "k_mesh": [5, 2, 1], "electron_barrier_with_HSE06_edges_eV": 1.23, "ceramic_HSE06_gap_on_its_mesh_eV": 5.28, "barrier_range_over_the_middle_atoms_eV": 0.18, "barrier_definition": "The bulk's HSE06 conduction edge, lined up on the electrostatic potential at the slab's middle atoms, less the slab's r²SCAN+rVV10 Fermi level. The range is the span of those atoms' line-ups. That span is between single sites of a thin, relaxed slab, and isn't the mean's error. In 173 test designs the innermost atoms alone moved the mean by at most about 0.25 eV.", "bulk_HSE06_and_r2SCAN_edges_seconds_on_16_CPUs": 9, "crystals": ["CdF₂ is indexed in Fm-3m, with a = 5.364 Å, as DFT relaxed it. It started from the Crystallography Open Database's entry 9009006, which PET-MAD relaxed first."], "structure_relaxed_by_PET_MAD": {"cell_angstrom": [[0.0, 5.364, 0.0], [-11.38, 0.0, 0.0], [0.0, 0.0, 26.799]], "elements": ["F", "F", "F", "F", "F", "F", "Cd", "Cd", "Cd", "F", "F", "F", "F", "F", "F", "Cd", "Cd", "Cd", "F", "F", "F", "F", "F", "F", "Cd", "Cd", "Cd", "F", "F", "F", "F", "F", "F", "Cd", "Cd", "Cd", "F", "F", "F", "F", "F", "F", "Cd", "Cd", "Cd", "Pd", "Pd", "Pd", "Pd", "Pd", "Pd", "Pd", "Pd", "Pd", "Pd", "Pd", "Pd", "Pd", "Pd", "Pd", "Pd", "Pd", "Pd", "Pd", "Pd", "Pd", "Pd", "Pd", "Pd", "Pd", "Pd", "Pd", "Pd", "Pd", "Pd", "Pd", "Pd"], "positions_angstrom": [[-5.69, 4.088, 5.5], [-1.897, 4.088, 5.5], [-9.483, 4.088, 5.5], [-5.691, 1.272, 5.5], [-1.898, 1.272, 5.5], [-9.484, 1.272, 5.5], [-7.587, 5.362, 5.67], [-3.794, 5.362, 5.67], [-0.001, 5.362, 5.67], [-7.587, 1.361, 7.457], [-3.794, 1.361, 7.457], [-0.0, 1.361, 7.457], [-7.587, 4.0, 7.458], [-3.794, 4.0, 7.458], [-0.0, 4.0, 7.458], [-5.69, 2.681, 7.365], [-1.897, 2.681, 7.365], [-9.483, 2.681, 7.365], [-5.69, 4.023, 9.329], [-1.897, 4.023, 9.329], [-9.483, 4.023, 9.329], [-5.69, 1.341, 9.329], [-1.897, 1.341, 9.329], [-9.483, 1.341, 9.329], [-7.586, 0.0, 9.329], [-3.793, 0.0, 9.329], [0.0, 0.0, 9.329], [-7.598, 1.358, 11.243], [-3.782, 1.358, 11.242], [0.001, 1.356, 11.275], [-7.598, 4.028, 11.247], [-3.781, 4.028, 11.246], [0.001, 4.031, 11.278], [-5.69, 2.691, 11.181], [-1.892, 2.692, 11.228], [-9.487, 2.692, 11.229], [-5.689, 4.046, 13.117], [-1.912, 4.048, 13.232], [-9.464, 4.049, 13.235], [-5.69, 1.36, 13.115], [-1.914, 1.368, 13.229], [-9.464, 1.369, 13.236], [-7.573, 5.383, 13.052], [-3.804, 5.384, 13.053], [0.002, 5.385, 13.089], [-8.526, 1.377, 15.426], [-5.677, 1.397, 15.407], [-2.833, 1.385, 15.424], [-11.373, 1.387, 15.568], [-8.53, 4.044, 15.428], [-5.682, 4.072, 15.408], [-2.833, 4.052, 15.427], [-11.374, 4.053, 15.572], [-9.925, 2.719, 17.44], [-7.103, 2.722, 17.383], [-4.266, 2.724, 17.383], [-1.444, 2.72, 17.441], [-9.929, 0.037, 17.43], [-7.105, 0.04, 17.376], [-4.265, 0.041, 17.376], [-1.441, 0.039, 17.431], [-8.53, 1.382, 19.353], [-5.685, 1.382, 19.353], [-2.84, 1.382, 19.353], [-11.375, 1.382, 19.353], [-8.53, 4.064, 19.353], [-5.685, 4.064, 19.353], [-2.84, 4.064, 19.353], [-11.375, 4.064, 19.353], [-9.953, 2.723, 21.299], [-7.108, 2.723, 21.299], [-4.263, 2.723, 21.299], [-1.418, 2.723, 21.299], [-9.953, 0.041, 21.299], [-7.108, 0.041, 21.299], [-4.263, 0.041, 21.299], [-1.418, 0.041, 21.299]]}, "structure_relaxed_by_DFT": {"cell_angstrom": [[0.0, 5.364, 0.0], [-11.38, 0.0, 0.0], [0.0, 0.0, 26.799]], "elements": ["F", "F", "F", "F", "F", "F", "Cd", "Cd", "Cd", "F", "F", "F", "F", "F", "F", "Cd", "Cd", "Cd", "F", "F", "F", "F", "F", "F", "Cd", "Cd", "Cd", "F", "F", "F", "F", "F", "F", "Cd", "Cd", "Cd", "F", "F", "F", "F", "F", "F", "Cd", "Cd", "Cd", "Pd", "Pd", "Pd", "Pd", "Pd", "Pd", "Pd", "Pd", "Pd", "Pd", "Pd", "Pd", "Pd", "Pd", "Pd", "Pd", "Pd", "Pd", "Pd", "Pd", "Pd", "Pd", "Pd", "Pd", "Pd", "Pd", "Pd", "Pd", "Pd", "Pd", "Pd", "Pd"], "positions_angstrom": [[-5.69, 4.088, 5.5], [-1.897, 4.088, 5.5], [-9.483, 4.088, 5.5], [-5.691, 1.272, 5.5], [-1.898, 1.272, 5.5], [-9.484, 1.272, 5.5], [-7.587, 5.362, 5.67], [-3.794, 5.362, 5.67], [-0.001, 5.362, 5.67], [-7.587, 1.361, 7.457], [-3.794, 1.361, 7.457], [-0.0, 1.361, 7.457], [-7.587, 4.0, 7.458], [-3.794, 4.0, 7.458], [-0.0, 4.0, 7.458], [-5.69, 2.681, 7.365], [-1.897, 2.681, 7.365], [-9.483, 2.681, 7.365], [-5.69, 4.023, 9.329], [-1.897, 4.023, 9.329], [-9.483, 4.023, 9.329], [-5.69, 1.341, 9.329], [-1.897, 1.341, 9.329], [-9.483, 1.341, 9.329], [-7.586, 0.0, 9.329], [-3.793, 0.0, 9.329], [0.0, 0.0, 9.329], [-7.59, 1.342, 11.221], [-3.79, 1.342, 11.221], [-0.0, 1.346, 11.22], [-7.593, 4.028, 11.225], [-3.787, 4.029, 11.225], [-0.0, 4.025, 11.228], [-5.69, 2.687, 11.216], [-1.896, 2.686, 11.256], [-9.484, 2.685, 11.256], [-5.691, 4.039, 13.078], [-1.897, 4.042, 13.158], [-9.484, 4.042, 13.159], [-5.691, 1.34, 13.08], [-1.9, 1.356, 13.148], [-9.481, 1.355, 13.15], [-7.582, 5.373, 13.08], [-3.799, 5.374, 13.081], [-0.001, 5.377, 13.066], [-8.515, 1.364, 15.408], [-5.687, 1.401, 15.391], [-2.858, 1.37, 15.407], [-11.377, 1.379, 15.51], [-8.514, 4.03, 15.413], [-5.686, 4.074, 15.392], [-2.859, 4.037, 15.413], [-11.376, 4.042, 15.516], [-9.927, 2.709, 17.382], [-7.097, 2.718, 17.348], [-4.276, 2.716, 17.348], [-1.446, 2.71, 17.382], [-9.93, 0.028, 17.364], [-7.101, 0.036, 17.342], [-4.271, 0.035, 17.342], [-1.443, 0.029, 17.364], [-8.531, 1.372, 19.271], [-5.686, 1.372, 19.271], [-2.841, 1.372, 19.271], [-11.376, 1.372, 19.271], [-8.531, 4.054, 19.271], [-5.686, 4.054, 19.271], [-2.841, 4.054, 19.271], [-11.376, 4.054, 19.271], [-9.954, 2.713, 21.217], [-7.109, 2.713, 21.217], [-4.264, 2.713, 21.217], [-1.419, 2.713, 21.217], [-9.954, 0.031, 21.217], [-7.109, 0.031, 21.217], [-4.264, 0.031, 21.217], [-1.419, 0.031, 21.217]]}, "run_times": ["search of a film's placings with PET-MAD (77 atoms): 66 s on 16 vCPUs (AMD EPYC).", "r²SCAN+rVV10 relaxation of a slab, 5 runs (32 to 77 atoms): 25 to 198 s each on 16 vCPUs (AMD EPYC, Intel Xeon).", "r²SCAN+rVV10 levels of a slab (77 atoms): 53 s on 16 vCPUs (AMD EPYC)."]}